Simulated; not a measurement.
{"formula": "Bi4Se3S3", "space_group": "Pmc2_1", "property": "point defect", "of": {"defect": "interstitial H"}, "method": {"name": "HSE06 supercell at one k-point, with the atoms held where r²SCAN+rVV10 left them after a search in PBEsol, and corrected for its size", "program": "VASP 6.6.1, with our DFT code for the band gap and the permittivities, and pydefect 0.10.1 for the correction", "known_error": "Hydrogen's levels were 0.09 eV from measured ones on average in eight semiconductors."}, "notes": ["Charges from +1 to −1 were calculated, in a supercell of 60 atoms whose images lie 11.3 Å apart. There, at one mean-value k-point, away from Γ, VASP relaxed twelve defect structures with PBEsol, and then, with r²SCAN+rVV10, the best at each charge that the defect held. A relaxation stops, often at its first step in the second functional, once it is predicted to gain under 4 meV more in the first or 8 meV in the second, and that gain is counted. One that runs out of steps may have up to 50 meV left. The size correction (after Kumagai and Oba) uses a static permittivity of 20 to 107 by axis.", "Only its likeliest places were calculated, so a lower one may have been missed. Only the nearest neighbours are listed, so longer bonds may be left out.", "The remaining notes are on the crystal's structure and ground state.", "Without spin–orbit coupling, the gap in r²SCAN+rVV10 of a compound of Pb, Bi or Po can be far wider than the real one, as it is in PbTe and Bi₂Te₃.", "With spin–orbit coupling a gap in r²SCAN+rVV10 is usually too narrow, so it needn't be nearer the real one than the gap without."], "caution": "Some of these results are doubtful; see the notes after them.", "structure": {"cell": {"a": 4.062, "b": 11.312, "c": 11.572}, "sites": [["Bi", "2a", 0, 0.0877, 0], ["Bi", "2a", 0, 0.2911, 0.3265], ["Bi", "2b", 0.5, 0.2114, 0.6505], ["Bi", "2b", 0.5, 0.4215, 0.9702], ["Se", "2a", 0, 0.0469, 0.7099], ["Se", "2a", 0, 0.3846, 0.5433], ["Se", "2b", 0.5, 0.1177, 0.4337], ["S", "2a", 0, 0.3075, 0.8651], ["S", "2b", 0.5, 0.1991, 0.1063], ["S", "2b", 0.5, 0.4456, 0.2738]], "relaxed_in": "r²SCAN+rVV10", "starting_structure": "a calculated one from the Materials Project"}, "values": {"host_band_gap_eV": 1.68, "stable_charges": [1, -1], "further_charges_may_be_stable": true, "transition_levels": [{"charges": "+1/-1", "above_valence_band_eV": 1.59, "below_conduction_band_eV": 0.09}]}, "ground_state": {"method": "r²SCAN+rVV10", "program": "our DFT code", "energy_above_hull_meV_per_atom": 11, "magnetic_order": "none"}, "notes_on_the_results": {"notes": ["VASP then ran HSE06 on two of the defect's structures and on the perfect cell, with the atoms held. Those are the states that were stable in r²SCAN or might become so, and the hybrid hasn't tested any other charge. The valence-band top is the perfect cell's highest level, moved by r²SCAN's step from its k-point to the true top, and the gap of 1.7 eV is HSE06's by our DFT code. These values leave out spin–orbit coupling, which narrows the ground state's gap by 0.51 eV.", "As the Fermi level rises through the gap, the defect's charge goes from +1 to −1. (+1/−1) lies 1.59 eV above the valence-band top and 0.09 eV below the conduction-band bottom. It takes more than one electron at once, but there the charge 0 lies 0.09 eV higher by a hydrogen-like estimate, so near that a negative U isn't shown.", "Counting from the valence-band top, the study from r²SCAN+rVV10's energies, in the same gap, has (+1/−1) at 1.47 eV.", "At a charge of +1, it has 1 S at 1.36 Å. At a charge of −1, it has 2 Bi at 1.96 to 2.36 Å.", "The level (+1/−1) lies so near the conduction-band bottom that the charge −1 may not be stable."]}, "run_times": {"this_property": ["Our DFT code, r²SCAN single point, 2 runs (20 atoms): 25 s (20 k-points) and 49 s (84 k-points) on 4 vCPUs (AMD EPYC).", "Our DFT code, r²SCAN single point with band energies, 2 runs (20 atoms, 20 k-points): 19 s (bands at 18 k-points) and 28 s (bands at 59 k-points) on 16 vCPUs (AMD EPYC).", "Our DFT code, r²SCAN single point with band energies, 2 runs (20 atoms): 31 s (20 k-points, bands at 7 k-points) and 41 s (63 k-points, bands at 4 k-points) on 4 vCPUs (AMD EPYC).", "Our DFT code, HSE06 single point with band energies (20 atoms, 32 k-points, bands at 3 k-points): 3.5 min on 32 vCPUs (AMD EPYC).", "Our DFT code, r²SCAN DFPT Γ-point phonons, permittivity and Born charges with their ground state (20 atoms, 40 k-points, further k-points of its own for the field's response): 5.7 min on 16 vCPUs (AMD EPYC).", "pydefect, finite-size charge corrections, 14 runs: 2 to 5 s each on 4 vCPUs, summing to 40 s.", "Its runs, timed or not, include those on the perfect crystal, and the semilocal search for the defect's structures."]}}